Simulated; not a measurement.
{"formula": "C2H5CuINS", "space_group": "P31c", "property": "surface energy and band edges", "of": {"face": "(1 1 -2 0)", "terminations": ["H3I, with C at 0.38 Å, 2 H (out of H2I) at 0.54 Å, N at 1.04 Å, Cu at 1.65 Å, CH (out of C2H) at 1.87 Å, C at 2.32 Å, NH (out of CN2H2) at 2.47 Å, S at 2.80 Å, CS at 3.09 Å, 2 H at 3.47 Å and H at 3.98 Å beneath it as cut", "2 H, with CNH (out of CN2H2) at 1.04 Å, 2 H at 1.50 Å, C (out of C2H) at 1.72 Å, I (out of H2I) at 3.10 Å, S at 3.40 Å and I at 3.88 Å beneath it as cut"]}, "method": {"name": "r²SCAN+rVV10 on a slab", "program": "dft"}, "notes": ["The cut isn't flat, but goes round some atoms.", "The slab's two sides differ, so its energy and stress are their means, and any pair of numbers is in the order of the terminations.", "The slab is bare and stoichiometric. A learned potential (PET-OMat) chose its cut and starting positions, from which r²SCAN+rVV10 relaxed it, with its middle held.", "The values leave out spin–orbit coupling.", "The remaining notes are on the crystal's structure and ground state.", "r²SCAN binds monovalent Cu in halides too weakly against divalent Cu and the metal, by 0.3 to 0.5 eV for each Cu atom in our tests against measurement. So it makes the real CuCl, CuBr and CuI unstable, and halides with less Cu too stable.", "r²SCAN+rVV10 puts Cu's and Ag's filled d levels too high, so such a compound's gap is typically 0.6 to 1.1 eV too narrow, and can close."], "caution": "Some of these results are doubtful; see the notes after them.", "values": {"mean_surface_energy_J_per_m2": null, "ionisation_energy_eV": null, "electron_affinity_eV": null}, "structure": {"cell": {"a": 11.667, "c": 7.95}, "sites": [["N", "6c", 0.0101, 0.2534, 0], ["H", "6c", 0.0737, 0.2379, 0.4873], ["H", "6c", 0.099, 0.2605, -0.0255], ["H", "6c", 0.1181, 0.5596, 0.9544], ["H", "6c", 0.1425, 0.5293, 0.1647], ["H", "6c", 0.2114, 0.4795, 0.9989], ["Cu", "6c", 0.1421, 0.6833, 0.546], ["C", "6c", 0.0025, 0.3598, 1.0303], ["C", "6c", 0.1271, 0.4896, 1.0368], ["S", "6c", 0.1467, 0.4953, 0.5647], ["I", "6c", -0.0133, 0.698, 0.7875]], "relaxed_in": "r²SCAN+rVV10", "starting_structure": "a measured one from the Crystallography Open Database", "slab": {"atoms": 132, "thickness_A": 11.7, "surface_cell": {"a": 7.95, "b": 20.21, "gamma": 90.0}}}, "ground_state": {"method": "r²SCAN+rVV10", "program": "dft", "energy_above_hull_meV_per_atom": 144, "magnetic_order": "none"}, "notes_on_the_results": {"notes": ["More than 3.5 Å below the face, neighbouring atoms move 1.1 Å against each other as the slab relaxes, so it may no longer be a piece of this crystal. So its figures are unreliable, and none is given as a value.", "The cut breaks 2.5 Cu–I (2.70 Å) bonds per nm², besides 5.0 H···I (2.67 Å) hydrogen bonds, for the two new faces together.", "The remaining notes are on the crystal's structure and ground state.", "The crystal's relaxation moved far from the starting structure."], "on_the_method": {"known_error": "None applies, since it gives no value."}}, "run_times": {"this_property": ["The learned potential PET-OMat, first guess at the structure, which DFT may not use (66 atoms): 35 s on 4 vCPUs (AMD EPYC).", "The learned potential PET-OMat, screening and relaxations of candidate slabs, 10 runs: from 10 s (at most 128 atoms) to 17 min (at most 200 atoms, 1 face) on 16 vCPUs, summing to 63 min.", "r²SCAN+rVV10 single point, 20 runs: from 15 s (66 atoms, 16 k-points) to 6.8 min (198 atoms, 20 k-points, cell with vacuum) on 16 vCPUs, summing to 43 min.", "r²SCAN+rVV10 single point (330 atoms, 15 k-points, cell with vacuum): 15 min on 32 vCPUs (Intel Xeon).", "r²SCAN+rVV10 relaxation in a fixed cell, 4 runs (cell with vacuum): from 74 s (132 atoms, 3 k-points, 12 steps) to 6.2 min (132 atoms, 3 k-points, 26 steps) on 16 vCPUs, summing to 16 min.", "r²SCAN+rVV10 single point with band energies, 2 runs: 16 s (66 atoms, 12 k-points, bands at 1 k-point) and 4.0 min (198 atoms, 3 k-points, bands at 10 k-points, cell with vacuum) on 16 vCPUs (Intel Xeon).", "HSE06 single point (66 atoms, 12 k-points): 48 s on 32 vCPUs (AMD EPYC).", "HSE06 single point (132 atoms, 2 k-points, cell with vacuum): 5.5 min on 16 vCPUs (Intel Xeon).", "Together these used 44 vCPU-hours.", "These runs were for 6 cuts of its faces together."]}}